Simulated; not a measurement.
{"reaction": "TaCl3(NMe2)2 → TaCl2(NMe2)2 + Cl", "what": "Loss of Cl from trichlorobis(dimethylamido)tantalum as a radical, in the gas", "ligands": {"NMe2": "dimethylamido"}, "about": "Each species is calculated as one uncharged molecule in vacuum, in its lowest form found, whatever its form in a real solid, liquid or vapour. Molecules are chosen to fill series, and some have never been made.", "series": ["Loss of Cl from TaCl3Z2 as a radical, in the gas", "Loss of Cl from TaClₙ(NMe2)₅₋ₙ as a radical, in the gas"], "method": {"program": "The DFT code, in Gaussian basis sets, with all electrons and scalar relativity (X2C).", "structures": "Shapes, conformers and spins were searched with the learned potential OrbMol-v2. The lowest few of each spin were then relaxed in PBE0-D3(BJ), which also gave the harmonic vibrations. That used x2c-TZVPPall on C and H, and the energies' basis on other atoms.", "energies": "Single points on those structures, each with a search for lower electronic states, in x2c-TZVPPall (quadruple zeta from K on) with added diffuse functions, and with no counterpoise correction. Open shells are unrestricted, and so is a singlet where that lowers it. Each species has the spin that is lowest in ωB97M-V, which is the main method. ωB97M(2) is a double hybrid. Its second-order term can fail badly for a partly filled d shell, above all in the first row.", "CCSD(T)": "On restricted Hartree–Fock orbitals, in x2c-TZVPPall, plus MP2's change on going to x2c-QZVPPall with added diffuse functions. Hf to Hg instead have cc-pwCVTZ-PP and cc-pwCVQZ-PP, with core potentials. The valence is correlated, with any shells just under it, and the rest is frozen. It isn't extrapolated to a complete basis.", "thermal_terms": "An ideal gas at 1 bar, of rigid rotors with PBE0-D3(BJ)'s unscaled harmonic vibrations. The entropy of modes under about 100 cm⁻¹ is damped by Grimme's formula. Only one conformer counts, so entropies and free energies of floppy molecules are rough. All the methods share these terms, and the spin–orbit shift.", "charges_and_bond_orders": "Intrinsic charges and spin populations come from the DFT code's own form of intrinsic atomic orbitals, and bond orders are Wiberg–Mayer indices in similar orbitals.", "spin_orbit_coupling": "Its shift is that of self-consistent two-component PBE0, in a triple-zeta basis with spin–orbit core potentials on heavy atoms. A light degenerate radical has its first-order lowering instead, and a free F, Cl or Br atom has its hydride's shift plus that lowering (an atom's from the DFT code's built-in PBE atom)."}, "check_against_measurements": "On 30 measured transition metals' bond enthalpies (nearly all to F, Cl or methyl, and none of them to Zr or Hf), ωB97M-V is off by a mean of 18 kJ/mol (4.8%), and passes the marks that were set beforehand. Its changes between like molecules are 23% off, and 47 of the 49 clear ones have the right sign. The other methods' mean errors are PBE0-D3(BJ) 3.7%, r²SCAN-D4 6.2%, ωB97M(2) 5.3%, CCSD(T) 3.8% on 25. CCSD(T)'s leaves out 1 case with a free Cu atom or opposed spins, withheld by a rule made after this check showed that such values can be far off.", "check_of_the_search": "Of 139 random reactions that were searched again, with 2.5 times the effort and other random starts, 0 of 263 species and 2 of 32 saddles came out over 4 kJ/mol lower. The largest fall in a barrier was 41 kJ/mol (13%). The reaction enthalpies moved by a mean of 0.1 kJ/mol (0.04%). That leaves out 1 whose repeat hadn't ended.", "products_less_reactants": {"enthalpy_at_298_K_kJ_per_mol": {"ωB97M-V": 369.7, "PBE0-D3(BJ)": 371.6, "r²SCAN-D4": 382.7, "ωB97M(2)": 377.3, "CCSD(T)": 372.2}, "agreement": "The 5 values agree on its sign. They span 13 kJ/mol, or 4% of ωB97M-V's.", "its_parts_kJ_per_mol": {"ωB97M-V electronic energy": 377.6, "spin–orbit shift": -4.2, "PBE0-D3(BJ) zero-point energy": -5.5, "heating to 298 K": 1.8}, "PBE0-D3(BJ)_entropy_at_298_K_J_per_mol_K": 133, "ωB97M-V_Gibbs_energy_at_1_bar_kJ_per_mol": {"298 K": 330, "500 K": 303, "700 K": 276}, "D3(BJ)_dispersion's_part_of_PBE0's_value_kJ_per_mol": 14.2}, "the_broken_bond_in_PBE0-D3(BJ)": {"ligand": "Cl", "distances_Å": {"Ta–Cl": 2.385}, "bond_order": 0.75, "relaxed_force_constant_N_per_m": 170, "ligand's_intrinsic_charge_e": -0.44, "ligand's_Bader_charge_e": -0.65, "electronic_energy_to_part_the_unrelaxed_fragments_kJ_per_mol": 501, "their_relaxation_afterwards_kJ_per_mol": {"the rest": -121, "the ligand": 0}}, "ceilings_on_the_rate": {"method": "A rough ceiling, as no path was searched: the equilibrium constant, times the rate at which the two products would rejoin if every collision of hard spheres 5 Å across did so, and at most kT/h. A barrier to rejoining, a change of spin or the need to line up makes the real rate lower, perhaps by powers of ten. It's the forward rate alone, in the high-pressure limit, so a small molecule at a reactor's pressure can be far slower, and a surface far faster. The rates aren't checked against measurements, and an error of 10 kJ/mol changes one 8-fold at 300 °C. The methods share their entropies, whose error can be tenfold too, and isn't in the spread.", "200 °C": {"log10_of_the_rate_per_s": {"ωB97M-V": -24.0, "PBE0-D3(BJ)": -24.2, "r²SCAN-D4": -25.5, "ωB97M(2)": -24.9, "CCSD(T)": -24.3}, "spread_across_methods_in_powers_of_ten": 1.4, "in_ωB97M-V": {"set_by": "the products' parting", "ΔH_kJ_per_mol": 370, "log10_of_the_prefactor_of_exp(−ΔH/RT)_per_s": 16.8}}, "300 °C": {"log10_of_the_rate_per_s": {"ωB97M-V": -16.9, "PBE0-D3(BJ)": -17.1, "r²SCAN-D4": -18.1, "ωB97M(2)": -17.6, "CCSD(T)": -17.2}, "spread_across_methods_in_powers_of_ten": 1.2, "in_ωB97M-V": {"set_by": "the products' parting", "ΔH_kJ_per_mol": 369, "log10_of_the_prefactor_of_exp(−ΔH/RT)_per_s": 16.7}}, "400 °C": {"log10_of_the_rate_per_s": {"ωB97M-V": -12.0, "PBE0-D3(BJ)": -12.1, "r²SCAN-D4": -13.0, "ωB97M(2)": -12.6, "CCSD(T)": -12.2}, "spread_across_methods_in_powers_of_ten": 1.0, "in_ωB97M-V": {"set_by": "the products' parting", "ΔH_kJ_per_mol": 369, "log10_of_the_prefactor_of_exp(−ΔH/RT)_per_s": 16.7}}}, "species": [{"species": "TaCl3(NMe2)2", "name": "trichlorobis(dimethylamido)tantalum", "formula": "C4H12Cl3N2Ta", "spin": "singlet", "starts_relaxed": {"by the learned potential": 32, "by DFT, until clearly higher": 2}, "in_PBE0-D3(BJ)": {"bonds_to_the_centre": [{"ligand": "Cl", "count": 2, "distances_Å": {"Ta–Cl": 2.379}, "bond_order": 0.77, "relaxed_force_constant_N_per_m": 175, "ligand's_intrinsic_charge_e": -0.43}, {"ligand": "Cl", "count": 1, "distances_Å": {"Ta–Cl": 2.317}, "bond_order": 0.93, "relaxed_force_constant_N_per_m": 222, "ligand's_intrinsic_charge_e": -0.35}, {"ligand": "NMe2", "count": 2, "distances_Å": {"Ta–N": 1.929}, "bond_order": 1.18, "relaxed_force_constant_N_per_m": 391, "ligand's_intrinsic_charge_e": -0.09}], "angles_degrees": {"Cl–Ta–Cl": [87, 91, 178], "Cl–Ta–N": [89, 92, 121], "N–Ta–N": [118]}, "centre's_charge_e": {"intrinsic": 1.4, "Bader": 2.62}, "dipole_moment_D": 3.96, "highest_filled_level_eV": -7.17, "orbital_gap_eV": 4.91, "zero_point_energy_kJ_per_mol": 441.1, "entropy_at_298_K_J_per_mol_K": 533, "strongest_harmonic_infrared_bands_[cm⁻¹,km/mol]": [[328, 157], [985, 203], [1304, 65], [3015, 193], [3074, 65]], "atoms_Å": "Ta 0.000 0.000 0.000; Cl -0.678 1.570 -1.653; Cl 0.596 -1.571 1.692; Cl -2.176 -0.148 0.783; C 1.488 -0.838 -2.511; N 0.630 -1.167 -1.401; C 0.079 -2.505 -1.475; H 2.315 -1.553 -2.577; H 0.926 -0.863 -3.452; H 1.906 0.162 -2.404; H -0.651 -2.676 -0.682; H -0.417 -2.661 -2.438; H 0.873 -3.250 -1.354; C 2.197 2.096 -0.020; N 1.225 1.314 0.701; C 1.068 1.717 2.085; H 3.173 2.037 0.473; H 1.887 3.146 -0.064; H 2.307 1.741 -1.043; H 0.243 1.183 2.559; H 0.865 2.791 2.148; H 1.976 1.488 2.653"}}, {"species": "TaCl2(NMe2)2", "name": "dichlorobis(dimethylamido)tantalum", "formula": "C4H12Cl2N2Ta", "spin": "doublet", "⟨S²⟩_in_ωB97M-V": 0.753, "starts_relaxed": {"by the learned potential": 32, "by DFT, until clearly higher": 2}, "in_PBE0-D3(BJ)": {"bonds_to_the_centre": [{"ligand": "Cl", "count": 2, "distances_Å": {"Ta–Cl": 2.33}, "bond_order": 0.85, "relaxed_force_constant_N_per_m": 220, "ligand's_intrinsic_charge_e": -0.43}, {"ligand": "NMe2", "count": 2, "distances_Å": {"Ta–N": 1.932}, "bond_order": 1.16, "relaxed_force_constant_N_per_m": 406, "ligand's_intrinsic_charge_e": -0.16}], "angles_degrees": {"Cl–Ta–Cl": [127], "Cl–Ta–N": [102], "N–Ta–N": [124]}, "centre's_charge_e": {"intrinsic": 1.16, "Bader": 2.21}, "centre's_intrinsic_spin_population": 0.98, "dipole_moment_D": 3.17, "highest_filled_level_eV": -4.77, "orbital_gap_eV": 3.68, "zero_point_energy_kJ_per_mol": 435.6, "entropy_at_298_K_J_per_mol_K": 501, "strongest_harmonic_infrared_bands_[cm⁻¹,km/mol]": [[370, 108], [971, 169], [1306, 71], [2999, 242], [3070, 113]], "atoms_Å": "Ta 0.000 0.000 0.000; Cl 0.628 1.971 -1.073; Cl -1.805 -0.317 1.439; C 2.514 -1.352 1.199; N 1.509 -0.323 1.163; C 1.659 0.675 2.205; H 2.490 -1.892 2.153; H 3.518 -0.928 1.077; H 2.348 -2.071 0.397; H 0.870 1.434 2.134; H 2.618 1.197 2.119; H 1.585 0.223 3.200; C 0.118 -2.342 -2.019; N -0.466 -1.139 -1.490; C -1.634 -0.688 -2.221; H 0.440 -2.200 -3.058; H -0.600 -3.171 -1.999; H 0.989 -2.631 -1.430; H -2.042 0.229 -1.777; H -1.387 -0.460 -3.264; H -2.431 -1.439 -2.198"}}, {"species": "Cl", "name": "chlorine atom", "formula": "Cl", "smiles": "[Cl]", "spin": "doublet", "⟨S²⟩_in_ωB97M-V": 0.752}], "run_times": ["search over shapes, conformers and spins, with the learned potential OrbMol-v2, 2 runs (21 to 22 atoms): 144 to 226 s each on 4 vCPUs (AMD EPYC).", "PBE0-D3(BJ) relaxations and vibrations, in the DFT code (22 atoms): 564 s on 16 vCPUs (AMD EPYC).", "single points in four functionals, with PBE0's charges and bond orders, in the DFT code (22 atoms): 143 s on 16 vCPUs (AMD EPYC).", "PBE0-D3(BJ) relaxations and vibrations, in the DFT code (21 atoms): 2,805 s on 8 vCPUs (AMD EPYC).", "single points in four functionals, with PBE0's charges and bond orders, in the DFT code (21 atoms): 670 s on 8 vCPUs (AMD EPYC).", "PBE0-D3(BJ) relaxations and vibrations, in the DFT code (1 atoms): 5 s on 4 vCPUs (Intel Xeon).", "single points in four functionals, with PBE0's charges and bond orders, in the DFT code (1 atoms): 7 s on 4 vCPUs (Intel Xeon).", "PBE0 single points without and with spin–orbit coupling, in the DFT code, 2 runs (21 to 22 atoms): 45 to 173 s each on 8 vCPUs (AMD EPYC).", "CCSD(T) in a triple-zeta basis, and MP2 in a quadruple-zeta one, in the DFT code, 2 runs (21 to 22 atoms): 34 to 79 s each on one H200.", "PBE0 single points without and with spin–orbit coupling, in the DFT code (2 atoms): 3 s on 4 vCPUs (AMD EPYC).", "CCSD(T) in a triple-zeta basis, and MP2 in a quadruple-zeta one, in the DFT code (1 atoms): 4 s on 4 vCPUs (AMD EPYC).", "PBE0-D3(BJ) single points of the two unrelaxed fragments, in the DFT code (21 atoms): 38 s on 8 vCPUs (AMD EPYC)."]}